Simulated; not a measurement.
{"material": "SrZr₀.₅Sn₀.₅O₃/KTaO₃ on KTaO₃(001)", "family": "junctions of perovskite oxides", "design": {"substrate": "KTaO3", "face": "001", "first": "SrZr0.5Sn0.5O3", "second": "KTaO3"}, "junction": "SrZr₀.₅Sn₀.₅O₃/KTaO₃ on KTaO₃(001)", "structure": "perovskite", "substrate": "KTaO₃", "face": "(001)", "method": {"program": "dft", "version": "0.2.0 for most permittivities and relaxations of superlattices", "settings": "PAW at 520 eV. Each layer is relaxed in r²SCAN as a strained bulk crystal. Its band edges are those of a dielectric-dependent hybrid, which is PBE0 with its share of exact exchange set once to the inverse of the layer's electronic permittivity in r²SCAN. r²SCAN adds the shifts from a finer k-mesh and from spin–orbit coupling. The potentials at the atoms of an r²SCAN superlattice line up the two layers, whose middles are held while the interfaces relax, and the barriers are the mean of its two interfaces'."}, "check_against_measurements": {"summary": "The barrier for holes was compared with five measured junctions (Schafranek et al., 2011; Treske et al., 2015; Baniecki et al., 2017; Kim et al., 2019; Hoffmann et al., 2026), which are too few for a verdict. Two of the five are photoemission values that their authors think 0.3 and 0.4 eV too small, and two more junctions were left out since laboratories disagree. Its mean error was 0.58 eV in a value, more than the measured values' mean size of 0.34 eV, and 0.43 eV in a change between two junctions, which beats predicting no change (0.73 eV) only through one of the five. Two barriers calculated as 1.1 eV were measured as 0.16 and 0.30 eV, and one calculated as −0.54 eV as 0.15 eV. HSE06, which hadn't been chosen beforehand, did better on the same five, with 0.37 eV in a value and 0.16 eV in a change. The barrier for electrons did worse than predicting no change, with a mean error of 1.2 eV on six junctions, whose values were derived from valence offsets and gaps, or from tunnelling fits that their authors call underestimates (Kim et al., 2017 and 2019; Cho et al., 2021). Alloys and the gaps are unchecked.", "properties": {"barrier for holes": {"bar": "missed, with too few cases, an error in a change of 0.43 eV, against a bar of 0.35 and 0.73 for predicting no change, and an error in a value of 0.58 eV, against a bar of 0.17", "least_change_taken_as_resolved": "0.75 eV"}}, "failed": {"barrier for electrons": "an error in a change of 0.83 eV, against a bar of 0.13 and 0.27 for predicting no change"}}, "warnings": "An alloy is one small ordered cell, the interfaces are undoped, and the atoms don't vibrate. Whether a layer could be grown, or would relax its strain, separate or take another structure, is untested. Each bulk layer keeps a centre of inversion, so a ferroelectric is calculated unpolarised. The superlattice's free planes can polarise. In five junctions with a titanate, barring their moves in the plane changed the r²SCAN line-up by up to 0.05 eV. Relaxed in the DFT code's r²SCAN, eleven alloys' lattice constants lay from 0.1% below to 0.8% above the interpolated ones, so an alloy's strains can be out by that much. Two B cations in equal amounts are in rock-salt order, whose gap may be far from a random alloy's. The layers share an AO plane at one interface and a BO₂ plane at the other, and the barriers are the mean of the two. Those planes leave no charge even where the cations' valences differ, so any electron gas is left out.", "definitions": "The barrier for electrons is the second layer's conduction edge less the first's, and that for holes is the first's valence edge less the second's. Of the four methods, the last is the result, and the only one that the check against measurements speaks of. The substrate only sets the lattice in the plane. Strain is positive under tension, against a lattice that in an alloy is interpolated linearly between calculated ones.", "barriers_from_the_first_layer_into_the_second_eV": {"r²SCAN": {"electrons": -2.286, "holes": -0.066}, "HSE06": {"electrons": -2.325, "holes": -0.135}, "dielectric-dependent hybrid": {"electrons": -2.466, "holes": -0.415}, "that hybrid with spin–orbit coupling": {"electrons": -2.616, "holes": -0.416}}, "calculated_alignment": "straddling (type I)", "layers": [{"material": "SrZr₀.₅Sn₀.₅O₃", "is_an_ordered_model_of_an_alloy": true, "strains_along_the_cell_vectors_in_the_plane_percent": [-2.17, -2.17], "principal_strains_in_the_plane_percent": [-2.17, -2.17], "strain_along_the_growth_percent": 2.32, "mean_bonds_A": {"Zr–O": 2.074, "Sn–O": 2.046}, "mean_B_O_B_angles_degrees": {"in the plane": 154.4, "across the plane": 174.5}, "electronic_permittivity_r2scan": 4.0, "share_of_exact_exchange": 0.25, "orbitals_of_the_edges_r2scan": {"valence": {"O 2p": 0.997}, "conduction": {"O 2s": 0.118, "O 2p": 0.095, "Zr 5s": 0.014, "Zr 4d": 0.459, "Sn 5s": 0.312}}, "gap_eV": {"r²SCAN": 4.978, "HSE06": 6.039, "dielectric-dependent hybrid": 6.804, "that hybrid with spin–orbit coupling": 6.806}, "structure_before_relaxing_A": {"symbols": ["O", "O", "O", "O", "O", "O", "O", "O", "O", "O", "O", "O", "Zr", "Sn", "Sn", "Zr", "Sr", "Sr", "Sr", "Sr"], "cell": [[5.643, 0.0, 0.0], [0.0, 5.643, 0.0], [0.0, 0.0, 8.264938]], "positions": [[1.269675, 1.551825, -0.206628], [4.091175, 1.269675, 0.206628], [1.551825, 4.373325, -0.206628], [4.373325, 4.091175, 0.206628], [0.282144, 0.0, 2.066234], [2.539356, 2.8215, 2.066234], [1.551825, 1.269675, 4.339097], [4.373325, 1.551825, 3.925841], [1.269675, 4.091175, 4.339097], [4.091175, 4.373325, 3.925841], [-0.282144, 0.0, 6.198703], [3.103644, 2.8215, 6.198703], [0.0, 0.0, 0.0], [2.8215, 2.8215, 0.0], [0.0, 0.0, 4.132469], [2.8215, 2.8215, 4.132469], [2.8215, 0.0, 2.066234], [0.0, 2.8215, 2.066234], [2.8215, 0.0, 6.198703], [0.0, 2.8215, 6.198703]]}, "structure_after_relaxing_A": {"symbols": ["O", "O", "O", "O", "O", "O", "O", "O", "O", "O", "O", "O", "Zr", "Sn", "Sn", "Zr", "Sr", "Sr", "Sr", "Sr"], "cell": [[5.643, 0.0, 0.0], [0.0, 5.643, 0.0], [0.001062, -0.02131, 8.345994]], "positions": [[1.105972, 1.718057, 8.298162], [3.904298, 1.105443, 0.076157], [1.739764, 4.516247, 8.269837], [4.53809, 3.903633, 0.047832], [0.097541, -0.030726, 2.096792], [2.72449, 2.841571, 2.076205], [1.717121, 1.071478, 4.220829], [4.560733, 1.705402, 4.09684], [1.08333, 3.916288, 4.249154], [3.926941, 4.550212, 4.125165], [5.546521, 0.009416, 6.249202], [2.919572, 2.780119, 6.269789], [0.0, 0.0, -0.0], [2.8215, 2.8215, 0.0], [0.000531, -0.010655, 4.172997], [2.822031, 2.810845, 4.172997], [2.804215, -0.013073, 2.087957], [0.017816, 2.823918, 2.08504], [2.839847, -0.008237, 6.258037], [-0.016754, 2.797772, 6.260954]]}}, {"material": "KTaO₃", "is_an_ordered_model_of_an_alloy": false, "strains_along_the_cell_vectors_in_the_plane_percent": [0.0, 0.0], "principal_strains_in_the_plane_percent": [0.0, 0.0], "strain_along_the_growth_percent": -0.0, "mean_bonds_A": {"Ta–O": 1.995}, "mean_B_O_B_angles_degrees": {"in the plane": 180.0, "across the plane": 180.0}, "electronic_permittivity_r2scan": 4.91, "share_of_exact_exchange": 0.204, "orbitals_of_the_edges_r2scan": {"valence": {"O 2p": 1.0}, "conduction": {"Ta 5d": 1.0}}, "gap_eV": {"r²SCAN": 2.626, "HSE06": 3.579, "dielectric-dependent hybrid": 3.922, "that hybrid with spin–orbit coupling": 3.775}, "structure_before_relaxing_A": {"symbols": ["O", "O", "O", "O", "O", "O", "O", "O", "O", "O", "O", "O", "Ta", "Ta", "Ta", "Ta", "K", "K", "K", "K"], "cell": [[5.643, 0.0, 0.0], [0.0, 5.643, 0.0], [0.0, 0.0, 7.98]], "positions": [[1.269675, 1.551825, -0.19951], [4.091175, 1.269675, 0.19951], [1.551825, 4.373325, -0.19951], [4.373325, 4.091175, 0.19951], [0.282136, 0.0, 1.995], [2.539364, 2.8215, 1.995], [1.269675, 1.551825, 4.18951], [4.091175, 1.269675, 3.79049], [1.551825, 4.373325, 4.18951], [4.373325, 4.091175, 3.79049], [-0.282136, 0.0, 5.985], [3.103636, 2.8215, 5.985], [0.0, 0.0, 0.0], [2.8215, 2.8215, 0.0], [0.0, 0.0, 3.99], [2.8215, 2.8215, 3.99], [2.8215, 0.0, 1.995], [0.0, 2.8215, 1.995], [2.8215, 0.0, 5.985], [0.0, 2.8215, 5.985]]}, "structure_after_relaxing_A": {"symbols": ["O", "O", "O", "O", "O", "O", "O", "O", "O", "O", "O", "O", "Ta", "Ta", "Ta", "Ta", "K", "K", "K", "K"], "cell": [[5.643, 0.0, 0.0], [0.0, 5.643, 0.0], [0.0, 0.0, 7.979833]], "positions": [[1.410542, 1.410984, 7.979311], [4.232042, 1.410516, 0.000522], [1.410958, 4.232484, 7.979311], [4.232458, 4.232016, 0.000522], [0.000791, -5.2e-05, 1.994958], [2.820709, 2.821448, 1.994958], [1.410542, 1.410984, 3.990439], [4.232042, 1.410516, 3.989395], [1.410958, 4.232484, 3.990439], [4.232458, 4.232016, 3.989395], [5.642209, 5.2e-05, 5.984875], [2.822291, 2.821552, 5.984875], [0.0, -0.0, 0.0], [2.8215, 2.8215, 0.0], [0.0, -0.0, 3.989917], [2.8215, 2.8215, 3.989917], [2.821659, -0.000217, 1.994958], [-0.000159, 2.821283, 1.994958], [2.821341, 0.000217, 5.984875], [0.000159, 2.821717, 5.984875]]}}], "superlattice": {"thicknesses_A": {"KTaO₃": 21.9, "SrZr₀.₅Sn₀.₅O₃": 27.1}, "atoms_held": [1, 3, 6, 8, 11, 14, 17, 20, 23, 26, 29, 31, 34, 36, 39, 42, 45, 48, 51, 53, 56, 59, 63, 66, 70, 73, 76, 79, 82, 85, 89, 92, 95, 98, 102, 105, 108, 111, 115, 118], "structure_before_relaxing_A": {"symbols": ["O", "O", "O", "O", "O", "O", "O", "O", "O", "O", "O", "O", "O", "O", "O", "O", "O", "O", "O", "O", "O", "O", "O", "O", "O", "O", "O", "O", "O", "O", "O", "O", "O", "Ta", "Ta", "Ta", "Ta", "Ta", "Ta", "Ta", "Ta", "Ta", "Ta", "Ta", "K", "K", "K", "K", "K", "K", "K", "K", "K", "K", "K", "O", "O", "O", "O", "O", "O", "O", "O", "O", "O", "O", "O", "O", "O", "O", "O", "O", "O", "O", "O", "O", "O", "O", "O", "O", "O", "O", "O", "O", "O", "O", "O", "O", "O", "O", "O", "O", "O", "O", "Zr", "Zr", "Zr", "Sn", "Sn", "Sn", "Sn", "Sn", "Sn", "Sn", "Zr", "Zr", "Zr", "Sr", "Sr", "Sr", "Sr", "Sr", "Sr", "Sr", "Sr", "Sr", "Sr", "Sr", "Sr", "Sr"], "cell": [[5.643, 0.0, 0.0], [0.0, 5.643, 0.0], [0.003452, -0.069258, 49.069021]], "positions": [[1.413994, 1.341726, 49.068499], [1.410542, 1.410984, 7.979311], [1.410542, 1.410984, 15.959144], [4.232042, 1.410516, 7.980355], [4.232042, 1.410516, 15.960188], [1.414409, 4.163227, 49.068499], [1.410958, 4.232484, 7.979311], [1.410958, 4.232484, 15.959144], [4.232458, 4.232016, 7.980355], [4.232458, 4.232016, 15.960188], [0.000791, -5.2e-05, 1.994958], [0.000791, -5.2e-05, 9.974791], [5.643791, -5.2e-05, 17.954624], [2.820709, 2.821448, 1.994958], [2.820709, 2.821448, 9.974791], [2.820709, 2.821448, 17.954624], [1.410542, 1.410984, 3.990439], [1.410542, 1.410984, 11.970272], [1.410542, 1.410984, 19.950105], [4.232042, 1.410516, 3.989395], [4.232042, 1.410516, 11.969228], [4.232042, 1.410516, 19.949061], [1.410958, 4.232484, 3.990439], [1.410958, 4.232484, 11.970272], [1.410958, 4.232484, 19.950105], [4.232458, 4.232016, 3.989395], [4.232458, 4.232016, 11.969228], [4.232458, 4.232016, 19.949061], [5.642209, 5.2e-05, 5.984875], [5.642209, 5.2e-05, 13.964708], [2.822291, 2.821552, 5.984875], [2.822291, 2.821552, 13.964708], [2.822291, 2.821552, 21.944541], [-0.0, -0.0, -0.0], [5.643, -0.0, 7.979833], [5.643, -0.0, 15.959666], [2.8215, 2.8215, 7.979833], [2.8215, 2.8215, 15.959666], [5.643, -0.0, 3.989917], [5.643, -0.0, 11.96975], [5.643, -0.0, 19.949583], [2.8215, 2.8215, 3.989917], [2.8215, 2.8215, 11.96975], [2.8215, 2.8215, 19.949583], [2.821659, -0.000217, 1.994958], [2.821659, -0.000217, 9.974791], [2.821659, -0.000217, 17.954624], [5.642841, 2.821283, 1.994958], [5.642841, 2.821283, 9.974791], [5.642841, 2.821283, 17.954624], [2.821341, 0.000217, 5.984875], [2.821341, 0.000217, 13.964708], [5.643159, 2.821717, 5.984875], [5.643159, 2.821717, 13.964708], [5.643159, 2.821717, 21.944541], [1.105175, 1.73404, 23.983207], [1.106237, 1.71273, 32.329201], [1.107299, 1.69142, 40.675195], [3.904563, 1.100116, 24.107196], [3.905625, 1.078806, 32.45319], [3.906687, 1.057496, 40.799184], [3.904298, 1.105443, 0.076157], [1.738967, 4.53223, 23.954882], [1.740029, 4.51092, 32.300876], [1.741091, 4.48961, 40.64687], [4.538355, 3.898306, 24.078871], [4.539417, 3.876996, 32.424865], [4.540479, 3.855686, 40.770859], [4.53809, 3.903633, 0.047832], [0.097806, -0.036054, 26.127831], [0.098868, 5.585636, 34.473825], [0.09993, 5.564326, 42.819819], [2.724755, 2.836243, 26.107244], [2.725817, 2.814934, 34.453238], [2.726879, 2.793624, 42.799232], [1.717386, 1.06615, 28.251868], [1.718448, 1.04484, 36.597862], [1.71951, 1.02353, 44.943856], [4.560998, 1.700075, 28.127879], [4.56206, 1.678765, 36.473873], [4.563122, 1.657455, 44.819867], [1.083595, 3.910961, 28.280193], [1.084657, 3.889651, 36.626187], [1.085719, 3.868341, 44.972181], [3.927206, 4.544884, 28.156204], [3.928268, 4.523574, 36.502198], [3.92933, 4.502264, 44.848192], [5.545724, 0.025398, 21.934247], [5.546786, 0.004088, 30.280241], [5.547848, -0.017222, 38.626235], [5.54891, -0.038532, 46.972229], [2.919837, 2.774792, 30.300828], [2.920899, 2.753482, 38.646822], [2.921961, 2.732171, 46.992816], [5.643265, -0.005328, 24.031039], [5.644327, -0.026638, 32.377033], [5.645389, -0.047948, 40.723027], [2.821765, 2.816172, 24.031039], [2.822827, 2.794863, 32.377033], [2.823889, 2.773552, 40.723027], [2.8215, 2.8215, 0.0], [5.643796, -0.015983, 28.204036], [5.644858, -0.037293, 36.55003], [5.64592, -0.058603, 44.896024], [2.822296, 2.805518, 28.204036], [2.823358, 2.784208, 36.55003], [2.82442, 2.762898, 44.896024], [2.80448, -0.018401, 26.118996], [2.805542, -0.039711, 34.46499], [2.806604, 5.581979, 42.810984], [0.018081, 2.818591, 26.116079], [0.019143, 2.79728, 34.462073], [0.020205, 2.77597, 42.808067], [2.83905, 0.007745, 21.943082], [2.840112, -0.013565, 30.289076], [2.841174, -0.034875, 38.63507], [2.842236, -0.056185, 46.981064], [5.626511, 2.792445, 30.291993], [5.627573, 2.771135, 38.637987], [5.628635, 2.749825, 46.983981]]}, "structure_after_relaxing_A": {"symbols": ["O", "O", "O", "O", "O", "O", "O", "O", "O", "O", "O", "O", "O", "O", "O", "O", "O", "O", "O", "O", "O", "O", "O", "O", "O", "O", "O", "O", "O", "O", "O", "O", "O", "Ta", "Ta", "Ta", "Ta", "Ta", "Ta", "Ta", "Ta", "Ta", "Ta", "Ta", "K", "K", "K", "K", "K", "K", "K", "K", "K", "K", "K", "O", "O", "O", "O", "O", "O", "O", "O", "O", "O", "O", "O", "O", "O", "O", "O", "O", "O", "O", "O", "O", "O", "O", "O", "O", "O", "O", "O", "O", "O", "O", "O", "O", "O", "O", "O", "O", "O", "O", "Zr", "Zr", "Zr", "Sn", "Sn", "Sn", "Sn", "Sn", "Sn", "Sn", "Zr", "Zr", "Zr", "Sr", "Sr", "Sr", "Sr", "Sr", "Sr", "Sr", "Sr", "Sr", "Sr", "Sr", "Sr", "Sr"], "cell": [[5.643, 0.0, 0.0], [0.0, 5.643, 0.0], [0.003452, -0.069258, 49.069021]], "positions": [[1.302151, 1.401463, 48.91472], [1.410542, 1.410984, 7.979311], [1.410259, 1.411671, 15.957875], [4.232042, 1.410516, 7.980355], [4.232173, 1.411533, 15.960753], [1.469217, 4.277398, 48.898428], [1.410958, 4.232484, 7.979311], [1.410888, 4.231801, 15.956135], [4.232458, 4.232016, 7.980355], [4.23226, 4.231238, 15.960332], [0.015073, -0.002821, 1.959922], [0.000791, -5.2e-05, 9.974791], [5.64727, -0.003304, 17.946709], [2.806703, 2.827848, 2.025474], [2.820709, 2.821448, 9.974791], [2.814688, 2.82203, 17.954605], [1.407685, 1.404945, 3.990691], [1.410542, 1.410984, 11.970272], [1.443885, 1.375151, 19.978248], [4.237361, 1.406785, 3.980832], [4.232042, 1.410516, 11.969228], [4.22727, 1.40574, 19.947957], [1.405232, 4.23551, 3.993806], [1.410958, 4.232484, 11.970272], [1.416315, 4.237205, 19.974519], [4.236374, 4.237028, 3.983924], [4.232458, 4.232016, 11.969228], [4.196476, 4.264829, 19.964348], [5.640406, 0.001161, 5.982239], [5.642209, 5.2e-05, 13.964708], [2.823664, 2.821189, 5.986017], [2.822291, 2.821552, 13.964708], [2.84094, 2.804726, 21.906383], [-0.00612, 0.004308, -0.016454], [5.643, 0.0, 7.979833], [5.642798, -0.001989, 15.955978], [2.8215, 2.8215, 7.979833], [2.820608, 2.819825, 15.956758], [5.642073, 0.003809, 3.995792], [5.643, 0.0, 11.96975], [5.645637, 0.000786, 19.954481], [2.818117, 2.82625, 3.971586], [2.8215, 2.8215, 11.96975], [2.827116, 2.821923, 19.959177], [2.82054, 0.001869, 1.983339], [2.821659, -0.000217, 9.974791], [2.821779, -0.000841, 17.932293], [5.639623, 2.823372, 1.983253], [5.642841, 2.821283, 9.974791], [5.643896, 2.820755, 17.947144], [2.821392, 0.00143, 5.981946], [2.821341, 0.000217, 13.964708], [5.641903, 2.822627, 5.981958], [5.643159, 2.821717, 13.964708], [5.646824, 2.826174, 21.999926], [1.175207, 1.660579, 24.088913], [1.106237, 1.71273, 32.329201], [1.108704, 1.690613, 40.687262], [3.928378, 1.125224, 24.043261], [3.905625, 1.078806, 32.45319], [3.905616, 1.055046, 40.798318], [4.170531, 1.299274, -0.105399], [1.723194, 4.511763, 23.96791], [1.740029, 4.51092, 32.300876], [1.741981, 4.488944, 40.660076], [4.465789, 3.969477, 24.135683], [4.539417, 3.876996, 32.424865], [4.543688, 3.852937, 40.770952], [4.346295, 4.174955, -0.121675], [0.066815, -0.037531, 26.139627], [0.098868, 5.585636, 34.473825], [0.078618, 5.570007, 42.828558], [2.755551, 2.827498, 26.122253], [2.725817, 2.814934, 34.453238], [2.748796, 2.79339, 42.807668], [1.716791, 1.066436, 28.247127], [1.718448, 1.04484, 36.597862], [1.7244, 1.014689, 44.943378], [4.566711, 1.705681, 28.145376], [4.56206, 1.678765, 36.473873], [4.568195, 1.657124, 44.86239], [1.081612, 3.911879, 28.274214], [1.084657, 3.889651, 36.626187], [1.077265, 3.86258, 44.965837], [3.922753, 4.552048, 28.173572], [3.928268, 4.523574, 36.502198], [3.929121, 4.506437, 44.884861], [5.611776, 0.000436, 21.894373], [5.553658, 0.002256, 30.285585], [5.547848, -0.017222, 38.626235], [5.596503, -0.04347, 47.004956], [2.913244, 2.772674, 30.305638], [2.920899, 2.753482, 38.646822], [2.875653, 2.747659, 46.99136], [5.647979, -0.007794, 24.064246], [5.644327, -0.026638, 32.377033], [5.644669, -0.048828, 40.725396], [2.819987, 2.81683, 24.044301], [2.822827, 2.794863, 32.377033], [2.826013, 2.772701, 40.725609], [2.819362, 2.825248, -0.015001], [5.64243, -0.014042, 28.213381], [5.644858, -0.037293, 36.55003], [5.648037, -0.060138, 44.9077], [2.82443, 2.80794, 28.2072], [2.823358, 2.784208, 36.55003], [2.822707, 2.761884, 44.907196], [2.813881, -0.008795, 26.103325], [2.805542, -0.039711, 34.46499], [2.811341, 5.579121, 42.817919], [0.015731, 2.822161, 26.125605], [0.019143, 2.79728, 34.462073], [0.01622, 2.769246, 42.815534], [2.830878, 0.010218, 22.001944], [2.837361, -0.00994, 30.288713], [2.841174, -0.034875, 38.63507], [2.828686, -0.065611, 47.014992], [5.627289, 2.796423, 30.292715], [5.627573, 2.771135, 38.637987], [5.635452, 2.750696, 47.016257]]}}, "run_times": ["r²SCAN relaxation of a strained layer in the DFT code, 4 runs (20 atoms): 20 to 94 s each on 16 vCPUs (AMD EPYC, Intel Xeon).", "r²SCAN bands and permittivity of a strained layer in the DFT code, 2 runs (20 atoms): 50 to 138 s each on 16 vCPUs (AMD EPYC, Intel Xeon).", "r²SCAN, HSE06, dielectric-dependent hybrid and spin–orbit levels of a strained layer in the DFT code, 2 runs (20 atoms): 105 to 241 s each on 16 vCPUs (AMD EPYC, Intel Xeon).", "r²SCAN relaxation of the superlattice (120 atoms): 233 s on 16 vCPUs (AMD EPYC)."]}